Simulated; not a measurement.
{"formula": "Ca6Sn2Ge", "space_group": "P-62m", "property": "electric field gradients and quadrupole couplings", "method": {"name": "r²SCAN", "program": "dft", "known_error": "In our tests on 74 crystals, 83 quadrupole couplings of various elements lay typically 10% from the measured ones, and within 25% four times in five, though small ones can be far off."}, "notes": ["The gradients are for atoms at rest. Vzz is the tensor's principal value of largest size. A coupling is the size of eQVzz/h, for the isotope's tabulated quadrupole moment Q (Stone, IAEA, INDC(NDS)-0833, 2021). A site's number counts its element's sites in the structure's order.", "Spin–orbit coupling is left out, which can move the gradients at and beside Sn. In our tests it moved some heavy elements' by next to nothing, and Bi's in Bi₂Se₃ by over half."], "caution": "The crystal's structure or ground state is in some doubt; see the notes after the results.", "values": {"sites": {"Ca1": {"Vzz_1e21_V_per_m2": -1.19, "asymmetry": 0.59, "Vzz_axis": "at right angles to c", "isotope": "43Ca", "quadrupole_coupling_size_MHz": 1.17, "highest_NQR_line_MHz": 0.241}, "Ca2": {"Vzz_1e21_V_per_m2": 2.55, "asymmetry": 0.1, "Vzz_axis": "at right angles to c (towards a neighbouring Ge)", "isotope": "43Ca", "quadrupole_coupling_size_MHz": 2.52, "highest_NQR_line_MHz": 0.539}, "Sn": {"Vzz_1e21_V_per_m2": 3.04, "asymmetry": 0.0}, "Ge": {"Vzz_1e21_V_per_m2": -6.71, "asymmetry": 0.0, "isotope": "73Ge", "quadrupole_coupling_size_MHz": 31.8, "highest_NQR_line_MHz": 5.3}}}, "structure": {"cell": {"a": 8.243, "c": 4.709}, "sites": [["Ca", "3f", 0.2473, 0, 0], ["Ca", "3g", 0.5864, 0, 0.5], ["Sn", "2c", "1/3", "2/3", 0], ["Ge", "1b", 0, 0, 0.5]], "relaxed_in": "r²SCAN", "starting_structure": "a calculated one from the Alexandria database"}, "ground_state": {"method": "r²SCAN", "program": "dft", "energy_above_hull_meV_per_atom": 34, "magnetic_order": "none"}, "notes_on_the_results": {"notes": ["The remaining notes are on the crystal's structure and ground state.", "In r²SCAN, a gap as narrow as this crystal's is often half the real one, or less."]}, "run_times": {"this_property": ["r²SCAN single point with electric field gradients (9 atoms, 1,700 k-points): 21 s on 16 vCPUs (AMD EPYC).", "r²SCAN single point with electric field gradients (9 atoms, 896 k-points): 53 s on 4 vCPUs (AMD EPYC).", "Together these used 9.1 vCPU-minutes."]}}